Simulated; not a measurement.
{"formula": "BaTaP", "space_group": "P4/nmm", "property": "orbital make-up of the electronic states", "method": {"name": "r²SCAN+rVV10, with Löwdin's projections of the states", "program": "our DFT code", "known_error": "In our tests on 61 crystals, our DFT code and VASP agreed within 0.05 eV on a centre and 1 point on a share nine times in ten, but another choice of orbitals often changes a share by 10 to 60% of itself, and typically moves a centre by 0.1 eV, or by 0.3 for an early metal's d and 0.7 for a metal's p."}, "notes": ["Our DFT code projects the states on free atoms' orbitals, made orthogonal by Löwdin's method, and our own script averages over energy, so counts and shares are approximate.", "A shell's centre is the mean energy of the middle 80% of its filled states, over all its element's atoms, and its marks are the means around their 10% and 90% points. Its count includes its share of the bonds, so a formally empty shell has one too.", "Energies are from the Fermi level, and states are counted down to −17 eV. A shell may have gaps between its marks, so its centre is a mean and needn't be a level. Weight in a distant band can pull a mark far out, and the centre too.", "Densities of states are of both spins, and are converged to about 5%, except beside narrow peaks and in dips. Those at the Fermi level are averaged over about 0.1 eV, so beside a steep edge they take in its tail.", "The rest of the states lies in shells that aren't named, such as most elements' outer s, or in no orbital, as between the atoms. Most metals' empty p shells aren't projected on, so their neighbours' counts and shares take in part of that weight.", "The empty d shell of Ba is projected on for the shares, and not for the counts.", "The d shell of Ba is wide enough to take in part of the neighbours' states, so its weight at the Fermi level can be too high.", "These states are calculated without spin–orbit coupling, which would split Ba 5p and Ta 5d."], "values": {"filled_shells": {"Ba 5p": {"electrons_per_atom": 6.0, "centre_eV": -14.13, "lower_mark_eV": -14.6, "upper_mark_eV": -13.4}, "Ta 5d": {"electrons_per_atom": 4.2, "centre_eV": -2.4, "lower_mark_eV": -6.5, "upper_mark_eV": -0.7}, "P 3p": {"electrons_per_atom": 4.2, "centre_eV": -3.69, "lower_mark_eV": -5.3, "upper_mark_eV": -1.8}}, "states_at_the_fermi_level_per_eV_per_atom": 0.31, "mean_states_per_eV_per_atom_in_ranges_from_the_fermi_level": {"−1.5 to 0 eV": 0.71, "−0.3 to 0 eV": 0.55, "0 to 0.3 eV": 0.17, "0 to 1.5 eV": 0.51}, "shares_at_the_fermi_level_percent": {"Ba 5d": 43, "Ta 5d": 29, "P 3p": 4, "the rest": 24}, "states_at_the_fermi_level_per_eV_per_atom_of_its_element": {"Ba 5d": 0.4, "Ta 5d": 0.27, "P 3p": 0.04}}, "structure": {"origin_choice": 2, "cell": {"a": 3.958, "c": 10.903}, "sites": [["Ba", "2c", 0.25, 0.25, 0.2995], ["Ta", "2a", 0.75, 0.25, 0], ["P", "2c", 0.25, 0.25, 0.8455]], "relaxed_in": "r²SCAN+rVV10", "starting_structure": "a calculated one from the Alexandria database"}, "ground_state": {"method": "r²SCAN+rVV10", "program": "our DFT code", "energy_above_hull_meV_per_atom": 131, "magnetic_order": "none"}, "notes_on_the_results": {"notes": ["Within 1.5 eV of the Fermi level the density of states, per eV and atom and averaged over about 0.1 eV, is highest (1.26) at −1.25 eV. It stays above half of that from −1.63 to −0.78 eV, which reaches beyond those 1.5 eV. Within 1.5 eV of the Fermi level it is lowest (0.15) at +0.15 eV."]}, "run_times": {"this_property": ["Our DFT code, r²SCAN+rVV10 single point with density of states, 2 runs (6 atoms, 324 k-points, 1,734-point k-mesh for the density of states): 12 to 14 s each on 16 vCPUs (Intel Xeon).", "Of these, the runs added for the analysis of the shells (methods run: r²SCAN+rVV10) used 3.7 vCPU-minutes.", "Of these, the runs added for the analysis of the Fermi level (methods run: r²SCAN+rVV10) used 3.2 vCPU-minutes.", "A calculation may also rest on runs that weren't added for it."]}}